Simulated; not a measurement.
{"material": "amorphous SiO₂/largely crystalline HfO₂ with an oxide layer of 75% Th and 25% Mg", "family": "dipole layers between amorphous silica and largely crystalline hafnia", "design": {"dopant": "Th", "codopant": "Mg", "share": 25}, "added_cations_1e14_per_cm2": {"Mg": 1.81, "Th": 5.44}, "method": "Learned potentials made this structure. NEP89 quenched the two films, and PET-MAD relaxed them, and then, with every mass set to 25 u, melted the middle of the stack at 5000 K, held it at 3200 K for 4.5 ps, cooled it to 1400 K in 9 ps and then to 100 K, and relaxed it. r²SCAN at 500 eV (PAW, Γ point, dipole correction) then relaxed it for up to 12 steps, towards 0.12 eV/Å. Atoms tagged 0 stayed where the potentials put them, and those tagged 2 moved as one body. The undoped stacks' and crystalline oxides' values were calculated beforehand in the DFT code, with the same PAW files. A threshold shift is the vacuum step of a blank, which is the same stack with a layer of HfO₂, less this stack's.", "check_against_measurements": "This method missed its check: for six elements, differences between mean shifts were 0.32 V off, where 0.25 was allowed and predicting no change gives 0.44. That supports a large change's direction, and not its size. The other quantities are unchecked. No measured shift was compared for Th.", "limits": "There is no silicon channel, gate metal or fixed charge, and the layer was put at the interface by hand. The potentials have no explicit long-range electrostatics. PET-MAD's energies favour large dipoles more than r²SCAN's do, so it probably exaggerates differences between layers. The slab's free faces can set its gap. The melt's height is fixed by an assumed volume for each oxide, which the added thickness mostly repeats.", "note": "This is one small glass. Its step scatters from glass to glass by 0.6 to 1.2 V, depending on the layer, so only the mean of many is a prediction. A state's shares are as the DFT code divides it among the atoms, and another division would give other shares.", "zero_of_the_shifts": "The blank only adds HfO₂ to HfO₂, which should shift nothing, yet its vacuum step lies 0.26 ± 0.05 V from that of the stack with no layer, for an unknown cause. So the zero of these shifts is unsure by about that much, and those from the blank were mostly more negative than the measured ones.", "threshold_shift_of_all_cells_V": {"mean": -0.426, "standard_error": 0.066, "cells": 126, "mean_from_the_stack_with_no_layer": -0.151}, "r2SCAN": {"vacuum_step_hafnia_less_silica_eV": -1.834, "slab_gap_eV": 4.192, "highest_filled_state_shares": {"Si": 0.01, "O": 0.93, "Hf": 0.02, "Mg": 0.0, "Th": 0.04}, "lowest_empty_state_shares": {"Si": 0.01, "O": 0.47, "Hf": 0.1, "Mg": 0.02, "Th": 0.39}, "threshold_shift_V": 0.29, "largest_force_left_eV_per_angstrom": 0.318, "dopants": {"Mg": {"effective_coordination_number": 3.38, "oxygen_bond_angstrom": 1.932, "share_of_its_oxygens_on_Si": 0.71, "share_of_its_oxygens_on_Hf": 0.14}, "Th": {"effective_coordination_number": 5.82, "oxygen_bond_angstrom": 2.349, "share_of_its_oxygens_on_Si": 0.21, "share_of_its_oxygens_on_Hf": 0.75}}, "Si_O_Si_bridges": 43, "oxygens_on_one_Si": 10, "O_O_bonds": 0}, "structure_from_the_learned_potentials": {"cell_angstrom": [10.5, 10.5, 29.0], "elements": "Si O Si Si Si O O O O Si O O Si O O O O O Si O O Si O O Si Si O Si O Si O O O O Si O O Si O Si O O O Si Si O Si Si Si O Si O O O Si O O O O O O O O Si O O O O O Si O O Hf O Hf O O O O O O Hf O O O Hf Hf O Hf O O Hf Hf Hf O O Hf O Hf O O Hf Hf Hf O Hf O O O Hf O O Hf Hf Hf O O O O O O Hf O O Hf O O O O O O O O O O Hf O O Hf Hf O O O O Mg Th O O O O O O O Mg O Th Th Th Th O O O O Th O O", "tags": "0000100111000100000111001101100111011011100001101100001110011011110010002212121222122121222221112111211221222211221221211221112222211111121111111111111111111111111111", "positions_angstrom": [[8.664, 9.329, 6.096], [10.185, 8.838, 6.035], [7.684, 6.596, 5.949], [7.259, 2.282, 8.375], [8.648, 5.798, 13.254], [2.057, 10.131, 6.017], [5.978, 1.662, 7.581], [3.181, 6.057, 11.803], [5.409, 7.438, 11.527], [2.825, 2.377, 8.95], [9.453, 3.037, 5.102], [3.985, 9.291, 7.492], [4.941, 5.082, 6.122], [9.777, 10.057, 9.277], [10.035, 4.465, 7.351], [1.264, 8.725, 8.08], [8.048, 9.364, 7.616], [1.68, 3.224, 8.148], [7.469, 8.053, 8.415], [8.481, 10.01, 14.118], [3.674, 7.315, 9.501], [5.097, 9.046, 11.614], [6.226, 5.941, 5.606], [8.746, 0.332, 5.485], [5.288, 4.332, 9.005], [4.325, 6.504, 10.78], [8.416, 2.32, 7.259], [9.109, 0.68, 10.233], [4.206, 3.156, 9.082], [5.539, 1.998, 6.035], [4.389, 0.881, 5.765], [3.856, 6.47, 14.532], [0.288, 7.828, 10.371], [7.812, 1.39, 9.595], [3.386, 0.126, 6.806], [2.382, 2.08, 10.466], [0.065, 5.377, 9.565], [2.026, 5.938, 5.969], [8.662, 10.498, 11.614], [7.61, 0.067, 12.841], [6.788, 3.722, 8.932], [6.88, 1.986, 5.112], [7.811, 8.13, 5.347], [4.512, 8.522, 8.793], [0.859, 4.606, 8.265], [10.314, 1.705, 10.601], [1.25, 1.113, 11.123], [1.22, 8.806, 6.459], [2.748, 6.016, 13.347], [5.167, 5.216, 10.324], [9.922, 4.499, 5.722], [8.8, 5.603, 5.327], [1.813, 5.718, 7.57], [5.887, 7.891, 8.274], [9.683, 6.632, 10.273], [1.614, 7.117, 13.691], [7.02, 1.539, 13.15], [4.932, 5.23, 7.725], [3.539, 5.602, 5.504], [1.539, 10.14, 10.422], [6.379, 9.653, 12.38], [0.9, 5.006, 5.206], [4.938, 9.535, 10.031], [0.619, 9.16, 9.515], [8.323, 7.533, 9.765], [9.229, 6.103, 11.758], [4.967, 3.49, 5.811], [1.839, 7.519, 5.716], [3.778, 9.252, 12.438], [8.409, 1.913, 5.688], [7.998, 6.759, 7.563], [3.024, 1.074, 8.05], [6.258, 5.304, 22.372], [7.37, 3.554, 22.082], [2.116, 9.199, 18.638], [10.092, 0.052, 21.884], [0.664, 0.081, 17.942], [7.701, 1.805, 23.896], [5.914, 3.688, 18.176], [4.892, 1.802, 23.848], [10.09, 3.547, 21.88], [3.594, 0.052, 23.471], [7.879, 4.412, 13.446], [2.122, 0.051, 22.079], [7.372, 0.056, 22.082], [6.999, 1.858, 18.094], [1.007, 1.801, 22.361], [8.475, 3.491, 17.917], [1.008, 8.802, 22.364], [2.45, 8.803, 23.894], [2.449, 1.804, 23.887], [8.846, 3.552, 23.469], [1.008, 5.3, 22.362], [9.698, 3.442, 19.767], [0.573, 1.831, 20.115], [3.781, 8.596, 19.546], [6.259, 8.806, 22.37], [6.116, 5.313, 20.231], [10.119, 6.952, 19.528], [8.537, 0.599, 17.518], [4.842, 0.054, 21.888], [5.131, 7.123, 19.703], [1.961, 5.145, 18.566], [8.846, 0.054, 23.471], [7.703, 5.303, 23.898], [1.804, 1.855, 18.161], [10.144, 1.803, 23.84], [4.893, 5.303, 23.847], [2.121, 7.052, 22.08], [6.256, 1.805, 22.371], [2.115, 5.051, 16.527], [6.146, 8.851, 20.289], [3.595, 7.051, 23.472], [3.592, 3.552, 23.471], [4.827, 10.414, 19.814], [10.089, 7.051, 21.88], [4.892, 8.801, 23.844], [8.325, 1.903, 19.841], [2.449, 5.302, 23.893], [2.944, 3.335, 19.058], [2.933, 9.206, 16.718], [8.848, 7.052, 23.472], [7.702, 8.808, 23.897], [0.005, 8.829, 15.59], [4.722, 3.762, 19.802], [8.744, 5.367, 19.733], [4.841, 7.052, 21.887], [10.144, 5.3, 23.837], [4.841, 3.552, 21.888], [2.121, 3.554, 22.075], [10.144, 8.797, 23.84], [8.852, 2.553, 15.289], [5.59, 8.892, 15.613], [2.96, 0.474, 19.294], [5.665, 1.852, 20.092], [7.314, 5.209, 18.268], [0.798, 5.248, 20.237], [7.37, 7.055, 22.087], [4.776, 0.161, 16.177], [7.004, 2.926, 14.51], [3.708, 5.645, 19.481], [0.545, 3.562, 18.227], [4.013, 1.094, 14.541], [0.748, 8.799, 20.184], [3.014, 0.212, 13.192], [3.309, 3.218, 15.23], [3.49, 1.696, 17.009], [8.806, 8.324, 19.15], [6.313, 1.658, 16.102], [7.686, 5.452, 16.311], [2.343, 4.48, 13.7], [1.396, 1.039, 12.713], [5.929, 6.728, 17.887], [9.215, 8.171, 14.297], [10.208, 6.049, 17.626], [9.948, 4.391, 16.156], [9.922, 0.561, 15.78], [1.718, 7.407, 15.837], [5.964, 6.775, 15.327], [1.673, 7.233, 18.336], [7.669, 7.052, 13.763], [5.363, 4.079, 14.917], [5.732, 0.17, 18.071], [9.436, 10.39, 19.61], [9.828, 5.977, 14.405], [1.024, 2.198, 16.133]]}, "structure_after_r2SCAN": {"cell_angstrom": [10.5, 10.5, 29.0], "elements": "Si O Si Si Si O O O O Si O O Si O O O O O Si O O Si O O Si Si O Si O Si O O O O Si O O Si O Si O O O Si Si O Si Si Si O Si O O O Si O O O O O O O O Si O O O O O Si O O Hf O Hf O O O O O O Hf O O O Hf Hf O Hf O O Hf Hf Hf O O Hf O Hf O O Hf Hf Hf O Hf O O O Hf O O Hf Hf Hf O O O O O O Hf O O Hf O O O O O O O O O O Hf O O Hf Hf O O O O Mg Th O O O O O O O Mg O Th Th Th Th O O O O Th O O", "tags": "0000100111000100000111001101100111011011100001101100001110011011110010002212121222122121222221112111211221222211221221211221112222211111121111111111111111111111111111", "positions_angstrom": [[8.664, 9.329, 6.096], [10.185, 8.838, 6.035], [7.684, 6.596, 5.949], [7.259, 2.282, 8.375], [8.601, 5.975, 13.095], [2.057, 10.131, 6.017], [5.978, 1.662, 7.581], [3.081, 5.822, 11.567], [5.162, 7.463, 11.686], [2.831, 2.385, 8.955], [9.453, 3.037, 5.102], [3.985, 9.291, 7.492], [4.941, 5.082, 6.122], [9.762, 10.066, 9.244], [10.035, 4.465, 7.351], [1.264, 8.725, 8.08], [8.048, 9.364, 7.616], [1.68, 3.224, 8.148], [7.469, 8.053, 8.415], [8.334, 10.132, 14.079], [3.668, 7.303, 9.46], [4.958, 9.096, 11.658], [6.226, 5.941, 5.606], [8.746, 0.332, 5.485], [5.309, 4.351, 9.011], [4.284, 6.484, 10.737], [8.416, 2.32, 7.259], [9.06, 0.665, 10.198], [4.2, 3.19, 9.148], [5.539, 1.998, 6.035], [4.389, 0.881, 5.765], [3.664, 6.404, 14.247], [0.323, 7.856, 10.339], [7.745, 1.346, 9.582], [3.386, 0.126, 6.806], [2.354, 2.084, 10.478], [0.088, 5.398, 9.536], [2.026, 5.938, 5.969], [8.632, 10.473, 11.584], [7.516, 0.148, 12.758], [6.801, 3.725, 8.922], [6.88, 1.986, 5.112], [7.811, 8.13, 5.347], [4.512, 8.522, 8.793], [0.859, 4.606, 8.265], [10.227, 1.75, 10.523], [1.14, 1.163, 11.077], [1.22, 8.806, 6.459], [2.546, 5.894, 13.078], [5.284, 5.306, 10.294], [9.922, 4.499, 5.722], [8.8, 5.603, 5.327], [1.813, 5.718, 7.57], [5.887, 7.891, 8.274], [9.722, 6.673, 10.202], [1.477, 7.079, 13.288], [6.995, 1.663, 12.951], [4.932, 5.23, 7.725], [3.539, 5.602, 5.504], [1.5, 10.199, 10.4], [6.285, 9.721, 12.32], [0.9, 5.006, 5.206], [4.852, 9.515, 10.058], [0.614, 9.192, 9.494], [8.345, 7.572, 9.744], [9.288, 6.138, 11.655], [4.967, 3.49, 5.811], [1.839, 7.519, 5.716], [3.673, 9.437, 12.499], [8.409, 1.913, 5.688], [7.998, 6.759, 7.563], [3.024, 1.074, 8.05], [6.193, 5.605, 22.059], [7.304, 3.855, 21.769], [1.99, 9.417, 18.325], [10.026, 0.352, 21.571], [0.573, 0.33, 17.645], [7.635, 2.106, 23.583], [5.902, 3.994, 17.854], [4.826, 2.102, 23.535], [10.025, 3.848, 21.567], [3.528, 0.352, 23.158], [7.836, 4.589, 13.226], [2.056, 0.351, 21.766], [7.306, 0.357, 21.769], [6.915, 2.126, 17.774], [0.941, 2.102, 22.048], [8.435, 3.714, 17.66], [0.943, 9.102, 22.051], [2.384, 9.103, 23.581], [2.384, 2.105, 23.574], [8.781, 3.852, 23.156], [0.943, 5.601, 22.049], [9.574, 3.684, 19.498], [0.511, 2.113, 19.819], [3.737, 8.82, 19.065], [6.194, 9.106, 22.057], [6.07, 5.62, 19.922], [9.927, 7.19, 19.266], [8.48, 0.857, 17.244], [4.777, 0.355, 21.575], [5.166, 7.425, 19.336], [1.93, 5.468, 18.293], [8.78, 0.354, 23.158], [7.637, 5.603, 23.585], [1.711, 2.124, 17.947], [10.078, 2.103, 23.527], [4.827, 5.604, 23.534], [2.055, 7.352, 21.767], [6.19, 2.105, 22.058], [1.864, 5.429, 16.241], [6.046, 9.172, 19.99], [3.529, 7.351, 23.159], [3.526, 3.852, 23.158], [4.708, 10.692, 19.489], [10.024, 7.351, 21.567], [4.827, 9.102, 23.531], [8.236, 2.142, 19.6], [2.384, 5.602, 23.58], [2.938, 3.65, 18.654], [2.863, 9.551, 16.421], [8.783, 7.353, 23.159], [7.637, 9.109, 23.584], [0.122, 9.079, 15.184], [4.723, 4.077, 19.444], [8.663, 5.538, 19.668], [4.776, 7.353, 21.574], [10.079, 5.6, 23.524], [4.776, 3.852, 21.576], [2.056, 3.854, 21.762], [10.079, 9.098, 23.527], [8.83, 2.746, 15.021], [5.305, 8.974, 15.307], [2.81, 0.689, 19.059], [5.565, 2.132, 19.738], [7.429, 5.55, 17.916], [0.811, 5.656, 19.936], [7.305, 7.356, 21.774], [4.662, 0.3, 15.904], [6.945, 3.112, 14.273], [3.721, 5.981, 19.024], [0.482, 3.922, 18.002], [3.989, 1.416, 14.312], [0.661, 9.05, 19.875], [3.049, 0.607, 12.908], [3.304, 3.452, 15.144], [3.392, 1.85, 16.777], [8.62, 8.6, 19.045], [6.23, 1.942, 15.847], [7.463, 5.442, 15.874], [2.105, 4.396, 13.512], [1.231, 1.082, 12.67], [6.006, 7.012, 17.548], [9.18, 8.326, 14.138], [9.427, 6.287, 17.447], [9.897, 4.59, 15.901], [9.925, 0.793, 15.483], [1.869, 7.736, 15.337], [5.87, 6.824, 14.952], [1.33, 7.499, 17.846], [7.624, 7.258, 13.49], [5.295, 4.295, 14.547], [5.634, 0.394, 17.75], [9.331, 10.658, 19.323], [9.73, 6.237, 14.281], [0.963, 2.494, 15.944]]}, "run_times": ["melt and quench of 2 cells with the learned potential PET-MAD, 64 runs (166 atoms): 3,061 to 6,061 s each on 4 vCPUs (AMD EPYC, Intel Xeon).", "r²SCAN relaxation, 127 runs (166 atoms): 162 to 914 s each on 16 vCPUs (AMD EPYC, Intel Xeon).", "HSE06 single point, 4 runs (166 atoms): 492 to 948 s each on 16 vCPUs (AMD EPYC, Intel Xeon)."]}